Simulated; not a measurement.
{"formula": "RuSe2", "space_group": "Pa-3", "property": "relaxed structure and ground state", "method": {"name": "PBEsol", "program": "VASP 6.6.1", "in_general": "The crystal is relaxed with density functional theory in VASP, a plane-wave PAW code, using PBEsol, a GGA functional, with spin. DFT starts from a learned potential's guess (PET-MAD or PET-OMat) where that lies near the starting structure, and from the starting structure too where the guess goes far. A few collinear magnetic orders are tried wherever a moment survives, and the relaxation keeps the starting symmetry unless such an order lowers it. All this is at 0 K, for perfectly ordered crystals, without zero-point energy, spin–orbit coupling, a Hubbard U or long-range dispersion forces. VASP gives the energies, forces and stresses, and our own optimiser moves the atoms and the cell, with the stress corrected for the finite cutoff."}, "values": {"volume_Å3_per_atom": 17.28, "density_g_per_cm3": 8.3, "formation_energy_eV_per_atom": -0.485, "band_gap_eV": 0.17, "least_direct_gap_eV": 0.55, "magnetic_order": "none"}, "structure": {"cell": {"a": 5.919}, "sites": [["Ru", "4a", 0, 0, 0], ["Se", "8c", 0.3788, 0.3788, 0.3788]], "relaxed_in": "PBEsol", "starting_structure": "a measured one from the Crystallography Open Database", "before_relaxation": {"space_group": "Pa-3", "cell": {"a": 5.934}, "sites": [["Ru", "4a", 0, 0, 0], ["Se", "8c", 0.3807, 0.3807, 0.3807]]}}, "measured": ["Measured at an unlisted temperature: a = 5.934 Å (Lutz et al., Acta Crystallographica C, 1990; COD 9014395). The relaxed volume is 0.8% smaller. In the measured cell, the relaxed fractional coordinates put every atom within 0.02 Å of its measured place."], "notes_on_the_results": {"notes": ["Relaxed RuSe₂: space group Pa-3, 12 atoms in the primitive cell, 17.28 Å³ per atom, 8.30 g/cm³", "Neighbours: Ru has 6 Se at 2.46 Å [RuSe₆ octahedron, angles 85 to 95°]. Se has 3 Ru at 2.46 Å and 1 Se at 2.49 Å.", "Formation energy: −0.485 eV per atom, from hcp Ru (space group P6_3/mmc) and trigonal Se (space group P3_121).", "Magnetism: no moments survive from a start with parallel spins.", "Band gap (PBEsol): 0.17 eV, indirect, from a point near k = (0.41, 0, 0) to Γ. The least direct gap is 0.55 eV, at Γ. Here k is in the reciprocal axes of the conventional cell."]}, "run_times": {"this_calculation": ["VASP, PBEsol single point, 3 runs (12 atoms): from 21 s (5×5×5 k-mesh) to 32 s (128 k-points) on 16 vCPUs (AMD EPYC), summing to 77 s.", "The learned potential PET-OMat, finite-difference Hessian to precondition DFT's relaxation (12 atoms): 8 s on 4 vCPUs (Intel Xeon).", "VASP, PBEsol relaxation (12 atoms, 54 k-points, 4 steps): 52 s on 16 vCPUs (AMD EPYC).", "VASP, PBEsol single point with band energies (12 atoms, 108 k-points, bands at 81 k-points): 68 s on 16 vCPUs (Intel Xeon).", "Together these used 53 vCPU-minutes."]}}